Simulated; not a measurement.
{"formula": "KTmGeCl6", "space_group": "P312", "property": "refractive index and optical absorption", "method": {"name": "r²SCAN+rVV10 by independent particles, moved to HSE06's gap, without excitons, local fields, phonons or spin–orbit coupling", "program": "our DFT code", "known_error": "We have no test with 4f electrons held in the core, and in our tests on 54 other crystals with direct gaps over 1.2 eV, it missed the refractive index measured below the gap by 3% on average."}, "notes": ["The 4f electrons of Tm are held in the core, so every transition from or to them is missing, and the real crystal can absorb light below these onsets.", "The onsets rest on HSE06's gap, which is too narrow in such halides, and leave out excitons, which lower a real edge and so take back part of that error. In our tests on five, that gap lay from 1.5 eV under the measured edge of absorption to 0.3 above it.", "Coordinates of k are in the reciprocal axes of the conventional cell.", "The remaining notes are on the crystal's structure and ground state.", "Tm is calculated as trivalent, with its 4f electrons held in the core, so their moment and levels are left out. Its PAW file is pslibrary's, regenerated with an added f projector that was set by agreement with VASP.", "Tm's empty 4f level may really lie below the conduction band, and narrow the gap.", "The gap in r²SCAN+rVV10 is usually too narrow, unless a real 4f level lies inside it."], "values": {"refractive_index_at_long_wavelengths": 1.81, "electronic_permittivity": 3.29, "refractive_index_at_589_nm": 1.86, "refractive_index_at_589_nm_by_polarisation": {"across c": 1.88, "along c": 1.82}, "birefringence_at_long_wavelengths": 0.048, "birefringence_at_589_nm": 0.056, "abbe_number": 25, "onset_of_direct_absorption_at_1_per_μm_eV": 5.05, "onset_above_band_gap_eV": 0.0, "onset_of_direct_absorption_at_10_per_μm_eV": 5.14, "direct_absorption_at_589_nm_per_μm": 0, "efficiency_of_an_ideal_solar_cell_0.5_μm_thick_by_direct_absorption_percent": 0.0}, "structure": {"cell": {"a": 6.844, "c": 6.51}, "sites": [["K", "1a", 0, 0, 0], ["Tm", "1d", "1/3", "2/3", 0.5], ["Ge", "1f", "2/3", "1/3", 0.5], ["Cl", "6l", 0.0072, 0.3725, 0.2723]], "relaxed_in": "r²SCAN+rVV10", "starting_structure": "a calculated one from the Alexandria database"}, "ground_state": {"method": "r²SCAN+rVV10", "program": "our DFT code", "energy_above_hull_meV_per_atom": 32, "magnetic_order_without_4f_moments": "none"}, "notes_on_the_results": {"notes": ["Every transition is moved up by 0.68 eV, which makes the least direct gap 5.05 eV, as in HSE06. That is also its band gap.", "The transition across r²SCAN+rVV10's least direct gap, at a point near k = (0.67, −0.33, 0.22), is allowed: its Kane energy 2|p|²/m is 2.12 eV, as a mean over polarisations (3.2 across c and 0.00 along c).", "Some polarisation reaches 1 per μm at 5.05 eV, and at 5.17 eV all of them do, a spread of 0.12 eV. By axis, it is first reached at 5.05 eV across c and 5.17 eV along c.", "Up to 12 eV, the mean ε₂, smoothed by 0.1 eV, has peaks of 9.2 at 5.5 eV, 5.2 at 7.1 eV, 6.2 at 7.8 eV and 3.0 at 9.5 eV."]}, "run_times": {"this_property": ["Our DFT code, HSE06 single point with band energies (9 atoms, 3×3×3 k-mesh, bands at 5 k-points): 2.1 min on 16 vCPUs (Intel Xeon).", "Our DFT code, r²SCAN+rVV10 single point with independent-particle optics (9 atoms, 80 k-points, 90 bands, k·p interpolation between the k-points): 74 s on 4 vCPUs (Intel Xeon).", "Our DFT code, r²SCAN+rVV10 single point with independent-particle optics (9 atoms, 80 k-points, 1 k-point for the optics, 28 empty bands): 39 s on 4 vCPUs (Intel Xeon).", "Together these used 41 vCPU-minutes."]}}